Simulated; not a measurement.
{"formula": "Yb2(SeO4)3", "space_group": "P2_1/c", "property": "magnetic ground state among collinear orders", "method": {"name": "r²SCAN", "program": "dft", "known_error": "On compounds of Ce, Yb and the actinides in our tests, it told rightly whether a magnet has a net moment or is an antiferromagnet in 29 of 41, and gave moments to 30 of 43 that have no magnetic order. Its competing phases and elements may have used any of our builds. Put on one zero, their energies agreed within 0.13 meV per atom in nine of ten, but about one magnetic run in fifty ended in another state."}, "notes": ["The moments are spins alone, and a site's is that within a sphere whose radius is about 0.4 of its atom's shortest bond.", "A label such as Yb1 counts that element's sites, in the structure's order.", "The values with spin–orbit coupling rest on a further run, with no atom moved and the spins started along c. All the others leave it out.", "r²SCAN binds trivalent Yb too weakly, by about 0.6 eV for each Yb atom beyond its usual error, and divalent YbCl₂ by 0.4, in our tests against measurement. It also puts Yb's filled 4f levels too high, which narrows the gap of a compound of divalent Yb or closes it.", "Beside the open 4f shell of trivalent Ce, Eu or Yb, the gap in r²SCAN usually opens at the 4f levels, and was 4 to 8 times too narrow in our tests on five oxides.", "With spin–orbit coupling a gap in r²SCAN is usually too narrow, so it needn't be nearer the real one than the gap without."], "caution": "Some of these results are doubtful; see the notes after them.", "values": {"magnetic_order": "ferromagnetic", "kind_of_order_is_decided_in_this_method": false, "net_moment_μB_per_formula_unit": 2.0, "magnetisation_T": 0.082, "site_moments_μB": {"Yb1": 0.94, "Yb2": 0.94}, "with_spin_orbit": {"sizes_of_spin_moments_μB": {"Yb": 0.87}, "net_spin_moment_μB_per_formula_unit": 1.83}, "without_it_on_the_same_k_points": {"sizes_of_spin_moments_μB": {"Yb": 0.94}, "net_spin_moment_μB_per_formula_unit": 2.0}, "list_of_orders": [{"order": "parallel spins", "energy_meV_per_magnetic_atom": 0}, {"order": "spins opposed in 1/4 of the Yb1–Yb2 pairs at 5.12 Å, none of the Yb1–Yb1 pairs at 5.44 Å and half of the Yb2–Yb2 pairs at 5.47 Å", "energy_meV_per_magnetic_atom": 0.0}, {"order": "spins opposed in all of the Yb1–Yb2 pairs at 5.12 Å, all of the Yb1–Yb1 pairs at 5.44 Å and none of the Yb2–Yb2 pairs at 5.47 Å", "energy_meV_per_magnetic_atom": 0.0}, {"order": "spins opposed in all of the Yb1–Yb2 pairs at 5.12 Å, all of the Yb1–Yb1 pairs at 5.44 Å and all of the Yb2–Yb2 pairs at 5.47 Å", "energy_meV_per_magnetic_atom": 0.1}]}, "structure": {"cell": {"a": 9.26, "b": 9.548, "c": 15.748, "beta": 124.87}, "sites": [["Yb", "4e", 0.1324, 0.0317, 0.3848], ["Yb", "4e", 0.3681, 0.0327, 0.1158], ["Se", "4e", 0.0389, 0.747, 0.5057], ["Se", "4e", 0.245, 0.124, 0.848], ["Se", "4e", 0.4663, 0.6184, 0.8568], ["O", "4e", 0.0169, 0.6282, 0.9281], ["O", "4e", 0.0296, 0.6895, 0.0992], ["O", "4e", 0.065, 0.031, 0.7775], ["O", "4e", 0.1203, 0.1348, 0.0637], ["O", "4e", 0.2017, 0.2087, 0.3254], ["O", "4e", 0.2283, 0.6693, 0.5551], ["O", "4e", 0.3337, 0.0906, 0.9704], ["O", "4e", 0.3362, 0.6052, 0.8958], ["O", "4e", 0.3305, 0.0803, 0.5486], ["O", "4e", 0.3846, 0.084, 0.8199], ["O", "4e", 0.3996, 0.5076, 0.7623], ["O", "4e", 0.4614, 0.7218, 0.3177]], "relaxed_in": "r²SCAN", "starting_structure": "a calculated one from the Materials Project"}, "ground_state": {"method": "r²SCAN", "program": "dft", "energy_above_hull_meV_per_atom": 0}, "notes_on_the_results": {"notes": ["By their coarse meshes of k-points, the list's energies can be several meV off.", "The lowest orders that were compared lie within 1 meV per magnetic atom of each other, so in this method the crystal would order only below about 10 K, if at all, unless other pairs of spins couple more strongly.", "The magnetic order is undecided, since the lowest states are too close to rank with confidence. One of them has a net moment of 1.5 μB per formula unit, and the values are for another.", "This is the lowest state found from 53 collinear starts. The list's distances and energies, per Yb, are from rougher runs with fewer k-points, on the structure relaxed from parallel spins. An order that turns over less often, as with two layers up and two down, or unevenly, as with one spin in four, lies closer to parallel spins, at 0.0 meV per Yb in the rougher runs, but isn't counted as the best other state. The list leaves out further states, from +0.1 up.", "The ground state's band edges weren't searched for again with spin–orbit coupling, so its gap with that may be too wide."]}}